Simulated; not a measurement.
{"formula": "K2AgAsO4", "space_group": "I-4", "property": "effective masses", "method": {"name": "r²SCAN without spin–orbit coupling or phonons, as the bare bands' conductivity masses, averaged over each edge's carriers at 300 K", "program": "The DFT code and BoltzTraP2 26.3.1", "known_error": "We have no test on bands as narrow as its holes', whose masses depend strongly on the functional, and whose real carriers often hop as small polarons, while in our tests the electrons' masses of 12 semiconductors were 8% off HSE06's."}, "notes": ["A carrier's mass is the harmonic mean over directions.", "The distance to the next band is the least at one k-point, among the states within 0.1 eV of the edge.", "Coordinates of k are in the reciprocal axes of the conventional cell.", "The remaining notes are on the crystal's structure and ground state.", "r²SCAN puts Cu's and Ag's filled d levels too high, so such a compound's gap is typically 0.8 to 1.5 eV too narrow, and can close."], "values": {"electron_mass_mₑ": 0.46, "electron_masses_by_direction_mₑ": {"in the ab plane": 0.45, "along c": 0.48}, "electron_density_of_states_mass_mₑ": 0.45, "effective_density_of_conduction_states_at_300_K_per_cm3": 7.6e+18, "conduction_bottom_at": "Γ", "distance_to_the_next_conduction_band_eV": 3.86, "hole_mass_mₑ": 8.0, "hole_masses_by_direction_mₑ": {"in the ab plane": 7.8, "along c": 8.3}, "hole_density_of_states_mass_mₑ": 8.1, "effective_density_of_valence_states_at_300_K_per_cm3": 5.8e+20, "valence_top_at": "zone-boundary point k = (0, 0, 1)", "distance_to_the_next_valence_band_eV": 0.76}, "structure": {"cell": {"a": 6.193, "c": 7.022}, "sites": [["K", "2a", 0, 0, 0], ["K", "2c", 0, 0.5, 0.25], ["Ag", "2b", 0, 0, 0.5], ["As", "2d", 0, 0.5, 0.75], ["O", "8g", 0.1414, 0.3232, 0.6129]], "relaxed_in": "r²SCAN", "starting_structure": "a calculated one from the Alexandria database"}, "ground_state": {"method": "r²SCAN", "program": "dft", "energy_above_hull_meV_per_atom": 23, "magnetic_order": "none"}, "run_times": {"this_property": ["r²SCAN single point with band energies, 4 runs (8 atoms, 4×4×4 k-mesh): from 8 s (bands at 60 k-points) to 46 s (bands at 172 k-points) on 4 vCPUs (Intel Xeon), summing to 90 s.", "r²SCAN single point with band energies, 2 runs (8 atoms, 4×4×4 k-mesh, bands at 320 k-points): 15 to 33 s each on 16 vCPUs (Intel Xeon).", "BoltzTraP2, band interpolation and Boltzmann transport (8 atoms, 2 bands, 263 irreducible k-points): 21 s on 4 vCPUs (AMD EPYC).", "Together these used 20 vCPU-minutes."]}}